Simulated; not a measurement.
{"formula": "La4NiAl12", "space_group": "Im-3m", "property": "electric field gradients and quadrupole couplings", "method": {"name": "r²SCAN", "program": "dft", "known_error": "In our tests on 74 crystals, 83 quadrupole couplings of various elements lay typically 10% from the measured ones, and within 25% four times in five, though small ones can be far off."}, "notes": ["The gradients are for atoms at rest. Vzz is the tensor's principal value of largest size. A coupling is the size of eQVzz/h, for the isotope's tabulated quadrupole moment Q (Stone, IAEA, INDC(NDS)-0833, 2021). A site's number counts its element's sites in the structure's order."], "caution": "Some of these results are doubtful; see the notes after them.", "values": {"sites": {"La": {"Vzz_1e21_V_per_m2": 5.44, "asymmetry": 0.0, "isotope": "139La", "quadrupole_coupling_size_MHz": 27.1, "highest_NQR_line_MHz": 5.8}, "Ni": {"Vzz_1e21_V_per_m2": 0.0}, "Al1": {"Vzz_1e21_V_per_m2": 1.94, "asymmetry": 0.0, "Vzz_axis": "along ⟨100⟩", "isotope": "27Al", "quadrupole_coupling_size_MHz": 6.88, "highest_NQR_line_MHz": 2.07}, "Al2": {"Vzz_1e21_V_per_m2": -0.04}}}, "structure": {"cell": {"a": 8.888}, "sites": [["La", "8c", 0.25, 0.25, 0.25], ["Ni", "2a", 0, 0, 0], ["Al", "12d", 0.25, 0, 0.5], ["Al", "12e", 0.285, 0, 0]], "relaxed_in": "r²SCAN", "starting_structure": "a guess, made by putting other elements into a known structure and scaling its cell"}, "ground_state": {"method": "r²SCAN", "program": "dft", "energy_above_hull_meV_per_atom": 114, "magnetic_order": "none"}, "notes_on_the_results": {"notes": ["At Al2, a coarser mesh of k-points changes the gradient by 16%.", "By Löwdin's projections, Al1's p orbital along the axis of Vzz holds 0.60 electrons, and the two across it 0.71 each on average; Al2's p orbital along the axis of Vzz holds 0.71 electrons, and the two across it 0.68 each on average. These counts move charge from anions to cations, so they compare only between sites with like neighbours, and to about 0.03 electron. In our tests an imbalance of under 0.2 electron followed the gradient poorly.", "At La, a coarser mesh of k-points may change the gradient by up to a quarter, or by 0.04 × 10²¹ V/m² where it is small.", "At Al2 the asymmetry comes out as 0.00, with Vzz along ⟨100⟩ (towards a neighbouring Ni), and 27Al's coupling and highest NQR line as 0.128 and 0.038 MHz. Only Vzz is given as a value, and it shows only that the gradient is near zero, since in a metal so small a one may be mostly the k-mesh's noise."]}, "run_times": {"this_property": ["r²SCAN single point with electric field gradients, 2 runs (17 atoms): 15 s (7×7×7 k-mesh) and 23 s (500 k-points) on 4 vCPUs (AMD EPYC).", "r²SCAN single point (17 atoms, 7×7×7 k-mesh): 21 s on 4 vCPUs (AMD EPYC).", "Together these used 3.9 vCPU-minutes."]}}